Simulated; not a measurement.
{"fragment": "CH2CHCHC", "formula": "C4H4", "face": "Rh(211)", "about": "Part of a network of reactions for the thermal atomic layer deposition of Rh on itself. The slab was cut from the crystal at rev-vdW-DF2's lattice (a = 3.811 Å), and is 8.4 Å thick, with its lowest 50% of atoms held. It has (111) terraces three atoms wide, between (100) steps. In rev-vdW-DF2's tests of this slab with Cl, CO and an adatom, a finer k-mesh than the energies' moved an energy of adsorption by up to 0.02 eV (1.3%), a wider cell (where the site was the same) by 0.006 eV (0.4%), and more held layers by 0.03 eV (1.7%), where the percentages are of those energies' mean size. The clean slab has no moment in rev-vdW-DF2, but r²SCAN+rVV10 has a magnetic state that is 2 meV an atom lower, which isn't used.", "method": "Plane-wave PAW DFT. rev-vdW-DF2 made the structures and vibrations, from starts that learned potentials proposed, and r²SCAN+rVV10, optB88-vdW and RPBE are single points on those structures. optB88-vdW is close kin to rev-vdW-DF2, so their agreement shows little, and RPBE has no dispersion, so it binds large fragments too weakly. A star marks what is adsorbed. Each fragment is alone in its cell on a clean face, where a film that grows is crowded and rough. Energies are electronic, with no zero-point energy unless they say so. The slab is Rh72, with its lowest 36 atoms held, in a cell of 1.07 nm² by 25 Å, with a dipole correction. Its k-mesh is 2×2 shifted for structures and 3×3 for energies, which are extrapolated from a Gaussian smearing of 0.2 eV. Each energy had a search for lower electronic states. rev-vdW-DF2's also tested for a magnet, and the other methods have spin only where it found one. Free molecules and solids were relaxed in rev-vdW-DF2 too, in cells and meshes of their own, and each method has one cutoff for them and the slab. Atoms count as bonded within 1.22 times the sum of their covalent radii plus 0.1 Å, and hollows of different stacking aren't told apart. Wavenumbers are with the slab held still, so by the reduced mass the stretch of a bond to one of its atoms is too low, by up to about half where that atom is much the lighter.", "search": "The learned potential PET-MAD relaxed 112 starts, which were made by docking it at random sites. It then tried 64 changes to the lowest. Another learned potential relaxed 144 more starts. DFT relaxed 4 of the proposed structures.", "known_errors": ["Against 9 binding energies of H, O and small molecules on Ru, Rh and Ir, derived from measurements, the mean absolute error was 0.33 eV (29% of the mean size) in rev-vdW-DF2, 0.49 (43%) in r²SCAN+rVV10, 0.33 (29%) in optB88-vdW and 0.29 (25%) in RPBE. In rev-vdW-DF2, all of them were too strong. RPBE's error is mostly that of NH₃ and two alkanes, which it binds too weakly or not at all. In rev-vdW-DF2, 7 differences between them of over 0.2 eV (0.61 on average) were 25% off, and 100% had the right sign. So rev-vdW-DF2 missed our pass mark (0.2 eV and 25%, with differences under 50% off and 85% right in sign). Trends between faces are barely tested. No measured case had a halogen, a precursor or a large ligand, or was on Mo or a compound.", "A random 75 early fragments were searched again, about three times as hard and from another seed. In rev-vdW-DF2 that found a state over 0.1 eV lower (3% of a mean formation energy) in 6 of them, by at most 0.8 eV. The larger ones among them had had about 50 to 65 starts on PET-MAD, where later ones have 112."], "first_starts_that_became_something_else_on_PET-MAD": {"CH2CHCC* + H*": 1, "CH2CHCCH*": 1}, "formation_energy_eV": {"reaction": "4 CH4(g) → CH2CHCHC* + 6 H2(g)", "rev-vdW-DF2": 2.71, "r²SCAN+rVV10": 2.99, "optB88-vdW": 2.78, "RPBE": 4.27, "range": "1.56 eV, 49% of their mean size (0.28 eV without RPBE)", "signs": "agree"}, "in_rev-vdW-DF2": {"bonded": "C to 3 Rh; C to 1 Rh (×3)", "bonds_to_the_slab_Å": {"C1–Rh(s)": [1.99, 2.0, 2.02], "C2–Rh(s)": [2.33], "C4–Rh(s)": [2.24], "C6–Rh(s)": [2.1]}, "own_bonds_Å": {"C1–C2": 1.45, "C2–H3": 1.1, "C2–C4": 1.44, "C4–H5": 1.1, "C4–C6": 1.45, "C6–H7": 1.1, "C6–H8": 1.1}, "bader_charge_e": -0.4, "bader_charges_e": {"C1": -0.33, "C2": -0.07, "H3": 0.06, "C4": -0.07, "H5": 0.05, "C6": -0.12, "H7": 0.03, "H8": 0.05}, "work_function_eV": {"clean": 5.15, "with_it": 4.71}, "d_band_centre_of_the_bonded_atoms_when_clean_eV": -1.76, "largest_move_of_a_slab_atom_Å": 0.14, "wavenumbers_cm-1": "120 179 276 320 368 414 457 513 601 684 762 853 898 937 1041 1107 1203 1320 1356 1404 2936 2999 3011 3029", "poses_and_their_eV_above_it_on_the_structures_mesh": [["C to 3 Rh; C to 1 Rh (×3)", 0.0], ["C to 3 Rh; C to 1 Rh (×2); C to 2 Rh", 0.03], ["C to 4 Rh; C to 1 Rh (×3)", 0.18], ["C to 3 Rh; C to 1 Rh (×3)", 0.29]], "structure_Å": "C1 0.00 0.00 0.26; C2 -0.56 -0.92 1.23; H3 0.18 -1.57 1.71; C4 -1.88 -0.96 1.79; H5 -2.00 -1.67 2.62; C6 -2.94 0.01 1.63; H7 -3.69 0.01 2.43; H8 -2.63 1.03 1.33; Rh(s) -0.60 -0.79 -1.47; Rh(s) -0.27 1.79 -0.59; Rh(s) 1.84 0.06 -0.59; Rh(s) -1.93 -2.44 0.10; Rh(s) -4.07 -0.78 0.03"}, "run_times": ["a search for a fragment's poses with the learned potential PET-MAD (80 atoms): 512 s on 16 vCPUs (AMD EPYC).", "relaxations with a learned potential, and not DFT (80 atoms): 31 s on one shared H100.", "rev-vdW-DF2 relaxation of a slab, 5 runs (72 to 80 atoms): 34 to 632 s each on 16 vCPUs (AMD EPYC, Intel Xeon).", "rev-vdW-DF2 single point on a slab, with a search for lower electronic states, 4 runs (72 to 80 atoms): 25 to 1,536 s each on 16 vCPUs (AMD EPYC, Intel Xeon).", "r²SCAN+rVV10 single point on a slab, with a search for lower electronic states, 2 runs (72 to 80 atoms): 122 to 251 s each on 16 vCPUs (AMD EPYC).", "optB88-vdW single point on a slab, with a search for lower electronic states, 2 runs (72 to 80 atoms): 38 to 65 s each on 16 vCPUs (AMD EPYC).", "RPBE single point on a slab, with a search for lower electronic states, 2 runs (72 to 80 atoms): 29 to 51 s each on 16 vCPUs (AMD EPYC).", "rev-vdW-DF2 force constants of an adsorbate by finite differences in the DFT code, 2 runs (80 atoms): 1,220 to 1,365 s each on 16 vCPUs (Intel Xeon)."]}